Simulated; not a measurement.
{"formula": "Sr2CaAl2As4", "space_group": "C2/m", "property": "effective masses", "method": {"name": "r²SCAN+rVV10 without spin–orbit coupling or phonons, as the bare bands' conductivity masses, averaged over each edge's carriers at 300 K", "program": "The DFT code and BoltzTraP2 26.3.1", "known_error": "In our tests against HSE06 with spin–orbit coupling, r²SCAN's mean masses were 8% off for the electrons of 12 semiconductors and 13% off for the holes of nine, which were mostly too light."}, "notes": ["A carrier's mass is the harmonic mean over directions.", "The distance to the next band is the least at one k-point, among the states within 0.1 eV of the edge.", "Coordinates of k are in the reciprocal axes of the conventional cell."], "caution": "The crystal's structure or ground state is in some doubt; see the notes after the results.", "values": {"electron_mass_mₑ": 0.29, "electron_masses_by_direction_mₑ": {"along b": 0.12, "at 7° from the normal to the ab plane": 0.62, "at 7° from a": 1.5}, "electron_density_of_states_mass_mₑ": 0.46, "effective_density_of_conduction_states_at_300_K_per_cm3": 7.8e+18, "conduction_bottom_at": "zone-boundary point k = (1, 0, 0)", "distance_to_the_next_conduction_band_eV": 1.06, "hole_mass_mₑ": 0.57, "hole_masses_by_direction_mₑ": {"at 9° from c": 0.3, "along b": 1.0, "at 9° from the normal to the bc plane": 1.1}, "hole_density_of_states_mass_mₑ": 1.1, "effective_density_of_valence_states_at_300_K_per_cm3": 2.7e+19, "valence_top_at": "near k = (1, 0.13, 0)", "distance_to_the_next_valence_band_eV": 0.47}, "structure": {"cell": {"a": 15.612, "b": 4.059, "c": 7.527, "beta": 109.82}, "sites": [["Sr", "4i", 0.1222, 0, 0.5422], ["Ca", "2a", 0, 0, 0], ["Al", "4i", 0.3291, 0, 0.0195], ["As", "4i", 0.2133, 0, 0.1954], ["As", "4i", 0.4751, 0, 0.2601]], "relaxed_in": "r²SCAN+rVV10", "starting_structure": "a calculated one from the Alexandria database"}, "ground_state": {"method": "r²SCAN+rVV10", "program": "dft", "energy_above_hull_meV_per_atom": 42, "magnetic_order": "none"}, "notes_on_the_results": {"notes": ["The remaining notes are on the crystal's structure and ground state.", "At its size, the gap in r²SCAN+rVV10 is typically 20 to 40% too narrow, by our tests, and can be under half the real one."]}, "run_times": {"this_property": ["r²SCAN+rVV10 single point with band energies, 5 runs (9 atoms, 108 k-points): from 8 s (bands at 72 k-points) to 12 s (bands at 285 k-points) on 16 vCPUs (AMD EPYC), summing to 51 s.", "r²SCAN+rVV10 single point with band energies (9 atoms, 108 k-points, bands at 1 k-point): 10 s on 4 vCPUs (AMD EPYC).", "BoltzTraP2, band interpolation and Boltzmann transport (9 atoms, 3 bands, 572 irreducible k-points): 5 s on 4 vCPUs (AMD EPYC).", "Together these used 15 vCPU-minutes."]}}